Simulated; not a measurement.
{"formula": "La2NiRuO6", "space_group": "P2_1/c", "property": "a calculation that gave no result", "of": {"calculation": "a search for hops in a learned potential", "settings": {"ion": "O", "by": "interstitial"}}, "method": {"name": "a search for hops in a learned potential, for the crystal as relaxed in r²SCAN+U (U = 2.4 eV on Ni)", "program": "UPET 0.3.1, and the DFT code"}, "notes": ["The remaining notes are on the crystal's structure and ground state.", "r²SCAN+U can choose the wrong magnetic order, or give one to a crystal that really has none."], "caution": "The crystal's structure or ground state is in some doubt; see the notes after the results.", "structure": {"cell": {"a": 5.594, "b": 5.587, "c": 9.653, "beta": 125.23}, "sites": [["La", "4e", 0.2595, 0.0514, 0.7511], ["Ni", "2a", 0, 0, 0], ["Ru", "2d", 0.5, 0, 0.5], ["O", "4e", 0.1688, 0.0083, 0.2534], ["O", "4e", 0.2498, 0.6993, 0.0412], ["O", "4e", 0.3441, 0.2113, 0.0482]], "relaxed_in": "r²SCAN+U (U = 2.4 eV on Ni)", "starting_structure": "a measured one from the Crystallography Open Database"}, "ground_state": {"method": "r²SCAN+U", "program": "dft", "energy_above_hull_meV_per_atom": 0, "magnetic_order": "ferrimagnetic"}, "notes_on_the_results": {"notes": ["No barrier is given for interstitial O, since the search in the learned potential failed to reach the saddle of a hop that may decide the barrier. So DFT had no sound path to calculate. The search ran in the learned potential PET-OMat, in a supercell of 80 atoms that repeats every 11.2 Å, with the crystal's lattice held. The interstitial and its saddles were then relaxed again in a cell of 320 atoms (15.8 Å), whose energies are given. The potential has no notion of charge. The interstitial can rest in several forms. The lowest turned up only along one of the paths, and is a pair of O atoms 2.29 Å apart that share one O3 site. Form A, which is 0.04 eV higher, is a pair of O atoms 2.28 Å apart that share one O2 site. Form B, which is 0.31 eV higher, is at (0.07, 0.69, 0.02), with 1 Ni at 1.92 Å and 1 O at 1.44 Å. Form C, which is 0.36 eV higher, is at (0.32, 0.18, 0.11), with 1 Ni at 1.91 Å and 1 O at 1.44 Å. Form D, which is 0.40 eV higher, is at (0.03, 0.10, 0.18), with 1 Ni at 1.92 Å and 1 O at 1.45 Å. Energies are counted from the interstitial's lowest form. The interstitial's lowest hops are one from form A to form A, in which 3 atoms move, but not in step, by 1.40, 1.10 and 1.10 Å, with its saddle at 0.42 eV (0.57 in the smaller cell); one from form A to form B, in which 3 atoms move, but not in step, by 2.11, 2.08 and 1.26 Å, at 0.46 eV (0.62 in the smaller cell); one from form A to form B, in which 3 atoms move, but not in step, by 2.15, 2.11 and 1.26 Å, at 0.48 eV (0.63 in the smaller cell); one from form D to form D, in which 2 atoms move, but not in step, by 2.75 and 0.86 Å, at 0.62 eV (0.78 in the smaller cell); one from form A to form C, in which 3 atoms move, but not in step, by 2.66, 2.14 and 1.10 Å, at 0.68 eV. Of 40 candidate hops, 19 were followed to a saddle. The search dropped 3 of the 40 beforehand, for lying over about 5 eV halfway or for sliding to another resting place. As the potential relaxes them, without DFT, the hops that it followed to a saddle cross the crystal along ⟨110⟩ at 0.48 eV, which fails a check and may be far off. That figure doesn't count as a value. Halfway along, and roughly relaxed by the potential in the smaller cell, 3 hops whose saddles weren't reached lie at 0.03 eV (though its saddle is probably over 0.07), 0.54 eV and 0.61 eV. The search broke down there, so that is no result. 2 of their bands had their highest images at 39.72 eV and 1.35 eV when given up, which is no result either. Every barrier, place, length and energy here, but the perfect crystal's, comes from structures that the learned potential relaxed and DFT didn't. Fixed settings of the search for hops, unless a run says otherwise: BFGS relaxes the defect's forms to 0.015 eV/Å or for 150 steps, whichever comes first. Each hop is first relaxed halfway along, in up to 5 of the roomiest ways past the atoms in between. Only hops that may bear on a barrier, and a few more, get a band, by one of those ways. Another way gets one only if its middle lies below that band's top, so a lower way can be missed. A band starts with 5 to 9 images between its ends, and has springs of 1 eV/Å² and the improved tangent. FIRE moves it to 0.3 eV/Å or for 25 steps, and then, with its top image climbing and looser limits for the others, to 0.04 eV/Å or for 80 steps. A band that passes a resting place is split there. A top image that hasn't settled is then moved on its own, by BFGS. A hop is given up if its ends relax to other places, if over 0.12 eV/Å is left on its top image, or if an atom jumps over 2.2 Å between images. In a larger cell BFGS relaxes each form and saddle to 0.01 eV/Å or for 110 steps, with a saddle kept from moving along its unstable mode, or along its band if none is found. It counts as lost there if its fastest atom's distance to one of its 4 nearest neighbours changes by over 0.3 Å. Any band still running 120 minutes into the search is stopped, and so is any relaxation at 180 minutes. Fixed settings of the denser bands in PET-OMat: up to 12 hops that still have no saddle, and may decide the easiest path or the barrier that was asked for, get such bands from two starts, and keep the lower. Those have 7 to 35 images between their ends, whatever number the run has set, and springs of 5 eV/Å². FIRE moves them whole for up to 250 steps, and only then do their top images climb, by BFGS. They are given up 220 minutes into the search, and in this potential the search's other two limits on time are 180 minutes longer than usual. Within one search, any second potential only recalculates the energies, with no atom moved, and its figures aren't given here.", "The remaining notes are on the crystal's structure and ground state.", "Against the structure on which the magnetic orders were first compared, the lowest one's relaxation shifts atoms by up to 0.05 Å.", "The crystal has moments on Ru, which has no U, and in our tests on such compounds so narrow a gap in r²SCAN+U was typically a seventh of HSE06's.", "The ground state leaves out spin–orbit coupling, which is strong on Ru, and can change or remove the moments, and with them the order and any gap."]}, "run_times": {"this_calculation": ["The learned potential PET-OMat, relaxations and nudged elastic bands for an interstitial's hops, then single points of the smaller cell in MACE-MPA-0 (81 atoms, at least 19 paths, minima and saddles relaxed again with 321 atoms): 4.2 h on 16 vCPUs (AMD EPYC)."]}}